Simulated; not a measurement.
{"series": "A molecule breaks one of a surface atom's bonds (the etchant: HF; the proton's relay: none; the surface: Ge(110), with one H on each top Ge atom; the site: 1; the atom's end groups: F₂; the atom's bonds to the solid: 2; the earlier steps: 1 × HF; the kind of bond: one to the solid)", "what_changes": "the bond", "about": "These values are gathered from the members' own records, and the series may have further members that aren't given here. A pair of members is compared in the methods that have both. The methods disagree on it if two put it in opposite orders, each by more than any stated margin, and it's otherwise too close to tell if one is within that margin. Signs are counted likewise. A percentage is null where the mean size is within the margin. Agreement between methods doesn't show that they're right.", "quantities": [{"quantity": "the barrier from the lowest earlier minimum on the surface to the saddle, in eV", "methods_and_checks": ["Plane-wave PAW DFT on slabs in VASP 6.6.1, with no zero-point terms. A learned potential proposed the structures, r²SCAN+rVV10 converged them, and any other method is a single point on those. Where 17 saddles from the same search were set against experiments, mostly for small molecules on silicon and metals, r²SCAN+rVV10's energy from the gas was off by 0.38 eV on average (70% of their mean size), and too low in 16. Against seven measured activation energies of eliminations from silanes, halodisilanes and germanes in the gas, r²SCAN+rVV10 with zero-point terms was off by 0.18 eV on average (8%), and missed our mark on the changes between like reactions (0.28 eV off, or about 100% of their mean size). On those molecules ωB97M-V (7%) and CCSD(T) (5%) met our marks. The highest step of one atom's removal didn't predict the measured activation energies of eight whole etches of Si and SiO₂, and missed our mark. Three of those, all by halogens or their atoms, had a stage for which no path to a stable product was found, and the other five were off by 0.8 eV on average (about 80%). These checks, and any counts of repeated searches, are from calculations in our DFT code, another code. The quickest 26 of 28 steps that were searched afresh in both codes had the same sort of outcome, though in one a search found only a part of the path. Their r²SCAN+rVV10 barriers and other energies differed by a mean 0.018 eV (under 2%), and by at most 0.05 eV but for two reaction energies (0.13 and 0.28 eV), whose searches probably found different products. The other 2 weren't compared. RPBE has no dispersion term, so can put a state that dispersion binds, as it does a large adsorbed molecule, far too high. The methods' agreement is therefore also counted without it. A value “on a cluster” is a hybrid's on the slab, corrected to the named method on a cluster that is cut from it, and so isn't independent of that hybrid's."], "members": [{"member": "to *Ge (a back bond)", "note": "Its own record lists a doubt. Earlier steps pressed their atoms into a tight place, and the value includes the relief of any strain there.", "r²SCAN+rVV10": 1.52, "HSE06-D3(BJ)": 1.66, "rev-vdW-DF2": 1.42, "RPBE": 1.45, "ωB97M-V on a cluster": 1.81}, {"member": "to *GeH (a chain bond)", "note": "Earlier steps pressed their atoms into a tight place, and the value includes the relief of any strain there.", "r²SCAN+rVV10": 1.52, "HSE06-D3(BJ)": 1.75, "rev-vdW-DF2": 1.48, "RPBE": 1.69, "ωB97M-V on a cluster": 1.85}], "agreement": {"margin": 0.03, "all methods but RPBE and ωB97M-V on a cluster": {"on_each_member's_sign": {"agree": 2, "disagree": 0}, "on_each_pair's_order": {"agree": 0, "disagree": 0, "too_close_to_tell": 1}}, "all methods": {"on_each_member's_sign": {"agree": 2, "disagree": 0}, "on_each_pair's_order": {"agree": 0, "disagree": 0, "too_close_to_tell": 1}}, "HSE06-D3(BJ) against r²SCAN+rVV10": {"on_each_member's_sign": {"agree": 2, "disagree": 0}, "on_each_pair's_order": {"agree": 0, "disagree": 0, "too_close_to_tell": 1}, "mean_difference": 0.185, "mean_absolute_difference_as_percent_of_the_mean_size": 12.2, "mean_absolute_difference_in_changes_between_members_as_percent_of_their_mean_size": null}, "rev-vdW-DF2 against r²SCAN+rVV10": {"on_each_member's_sign": {"agree": 2, "disagree": 0}, "on_each_pair's_order": {"agree": 0, "disagree": 0, "too_close_to_tell": 1}, "mean_difference": -0.07, "mean_absolute_difference_as_percent_of_the_mean_size": 4.6, "mean_absolute_difference_in_changes_between_members_as_percent_of_their_mean_size": null}, "RPBE against r²SCAN+rVV10": {"on_each_member's_sign": {"agree": 2, "disagree": 0}, "on_each_pair's_order": {"agree": 0, "disagree": 0, "too_close_to_tell": 1}, "mean_difference": 0.05, "mean_absolute_difference_as_percent_of_the_mean_size": 7.9, "mean_absolute_difference_in_changes_between_members_as_percent_of_their_mean_size": null}, "ωB97M-V on a cluster against r²SCAN+rVV10": {"on_each_member's_sign": {"agree": 2, "disagree": 0}, "on_each_pair's_order": {"agree": 0, "disagree": 0, "too_close_to_tell": 1}, "mean_difference": 0.31, "mean_absolute_difference_as_percent_of_the_mean_size": 20.4, "mean_absolute_difference_in_changes_between_members_as_percent_of_their_mean_size": null}}}, {"quantity": "the largest rise on the whole way from the reactants to the products, any desorption included, in eV", "methods_and_checks": ["Plane-wave PAW DFT on slabs in VASP 6.6.1, with no zero-point terms. A learned potential proposed the structures, r²SCAN+rVV10 converged them, and any other method is a single point on those. Where 17 saddles from the same search were set against experiments, mostly for small molecules on silicon and metals, r²SCAN+rVV10's energy from the gas was off by 0.38 eV on average (70% of their mean size), and too low in 16. Against seven measured activation energies of eliminations from silanes, halodisilanes and germanes in the gas, r²SCAN+rVV10 with zero-point terms was off by 0.18 eV on average (8%), and missed our mark on the changes between like reactions (0.28 eV off, or about 100% of their mean size). On those molecules ωB97M-V (7%) and CCSD(T) (5%) met our marks. The highest step of one atom's removal didn't predict the measured activation energies of eight whole etches of Si and SiO₂, and missed our mark. Three of those, all by halogens or their atoms, had a stage for which no path to a stable product was found, and the other five were off by 0.8 eV on average (about 80%). These checks, and any counts of repeated searches, are from calculations in our DFT code, another code. The quickest 26 of 28 steps that were searched afresh in both codes had the same sort of outcome, though in one a search found only a part of the path. Their r²SCAN+rVV10 barriers and other energies differed by a mean 0.018 eV (under 2%), and by at most 0.05 eV but for two reaction energies (0.13 and 0.28 eV), whose searches probably found different products. The other 2 weren't compared. RPBE has no dispersion term, so can put a state that dispersion binds, as it does a large adsorbed molecule, far too high. The methods' agreement is therefore also counted without it. A value “on a cluster” is a hybrid's on the slab, corrected to the named method on a cluster that is cut from it, and so isn't independent of that hybrid's."], "members": [{"member": "to *Ge (a back bond)", "note": "Its own record lists a doubt. Earlier steps pressed their atoms into a tight place, and the value includes the relief of any strain there.", "r²SCAN+rVV10": 1.52, "HSE06-D3(BJ)": 1.66, "rev-vdW-DF2": 1.42, "RPBE": 1.45, "ωB97M-V on a cluster": 1.81}, {"member": "to *GeH (a chain bond)", "note": "Earlier steps pressed their atoms into a tight place, and the value includes the relief of any strain there.", "r²SCAN+rVV10": 1.52, "HSE06-D3(BJ)": 1.75, "rev-vdW-DF2": 1.48, "RPBE": 1.69, "ωB97M-V on a cluster": 1.85}], "agreement": {"margin": 0.03, "all methods but RPBE and ωB97M-V on a cluster": {"on_each_member's_sign": {"agree": 2, "disagree": 0}, "on_each_pair's_order": {"agree": 0, "disagree": 0, "too_close_to_tell": 1}}, "all methods": {"on_each_member's_sign": {"agree": 2, "disagree": 0}, "on_each_pair's_order": {"agree": 0, "disagree": 0, "too_close_to_tell": 1}}, "HSE06-D3(BJ) against r²SCAN+rVV10": {"on_each_member's_sign": {"agree": 2, "disagree": 0}, "on_each_pair's_order": {"agree": 0, "disagree": 0, "too_close_to_tell": 1}, "mean_difference": 0.185, "mean_absolute_difference_as_percent_of_the_mean_size": 12.2, "mean_absolute_difference_in_changes_between_members_as_percent_of_their_mean_size": null}, "rev-vdW-DF2 against r²SCAN+rVV10": {"on_each_member's_sign": {"agree": 2, "disagree": 0}, "on_each_pair's_order": {"agree": 0, "disagree": 0, "too_close_to_tell": 1}, "mean_difference": -0.07, "mean_absolute_difference_as_percent_of_the_mean_size": 4.6, "mean_absolute_difference_in_changes_between_members_as_percent_of_their_mean_size": null}, "RPBE against r²SCAN+rVV10": {"on_each_member's_sign": {"agree": 2, "disagree": 0}, "on_each_pair's_order": {"agree": 0, "disagree": 0, "too_close_to_tell": 1}, "mean_difference": 0.05, "mean_absolute_difference_as_percent_of_the_mean_size": 7.9, "mean_absolute_difference_in_changes_between_members_as_percent_of_their_mean_size": null}, "ωB97M-V on a cluster against r²SCAN+rVV10": {"on_each_member's_sign": {"agree": 2, "disagree": 0}, "on_each_pair's_order": {"agree": 0, "disagree": 0, "too_close_to_tell": 1}, "mean_difference": 0.31, "mean_absolute_difference_as_percent_of_the_mean_size": 20.4, "mean_absolute_difference_in_changes_between_members_as_percent_of_their_mean_size": null}}}, {"quantity": "the saddle's energy from the gas, in eV", "methods_and_checks": ["Plane-wave PAW DFT on slabs in VASP 6.6.1, with no zero-point terms. A learned potential proposed the structures, r²SCAN+rVV10 converged them, and any other method is a single point on those. Where 17 saddles from the same search were set against experiments, mostly for small molecules on silicon and metals, r²SCAN+rVV10's energy from the gas was off by 0.38 eV on average (70% of their mean size), and too low in 16. Against seven measured activation energies of eliminations from silanes, halodisilanes and germanes in the gas, r²SCAN+rVV10 with zero-point terms was off by 0.18 eV on average (8%), and missed our mark on the changes between like reactions (0.28 eV off, or about 100% of their mean size). On those molecules ωB97M-V (7%) and CCSD(T) (5%) met our marks. The highest step of one atom's removal didn't predict the measured activation energies of eight whole etches of Si and SiO₂, and missed our mark. Three of those, all by halogens or their atoms, had a stage for which no path to a stable product was found, and the other five were off by 0.8 eV on average (about 80%). These checks, and any counts of repeated searches, are from calculations in our DFT code, another code. The quickest 26 of 28 steps that were searched afresh in both codes had the same sort of outcome, though in one a search found only a part of the path. Their r²SCAN+rVV10 barriers and other energies differed by a mean 0.018 eV (under 2%), and by at most 0.05 eV but for two reaction energies (0.13 and 0.28 eV), whose searches probably found different products. The other 2 weren't compared. RPBE has no dispersion term, so can put a state that dispersion binds, as it does a large adsorbed molecule, far too high. The methods' agreement is therefore also counted without it. A value “on a cluster” is a hybrid's on the slab, corrected to the named method on a cluster that is cut from it, and so isn't independent of that hybrid's."], "members": [{"member": "to *Ge (a back bond)", "note": "Its own record lists a doubt. Earlier steps pressed their atoms into a tight place, and the value includes the relief of any strain there.", "r²SCAN+rVV10": 1.11, "HSE06-D3(BJ)": 1.31, "rev-vdW-DF2": 1.05, "RPBE": 1.28, "ωB97M-V on a cluster": 1.48}, {"member": "to *GeH (a chain bond)", "note": "Earlier steps pressed their atoms into a tight place, and the value includes the relief of any strain there.", "r²SCAN+rVV10": 1.14, "HSE06-D3(BJ)": 1.43, "rev-vdW-DF2": 1.14, "RPBE": 1.53, "ωB97M-V on a cluster": 1.57}], "agreement": {"margin": 0.03, "all methods but RPBE and ωB97M-V on a cluster": {"on_each_member's_sign": {"agree": 2, "disagree": 0}, "on_each_pair's_order": {"agree": 0, "disagree": 0, "too_close_to_tell": 1}}, "all methods": {"on_each_member's_sign": {"agree": 2, "disagree": 0}, "on_each_pair's_order": {"agree": 0, "disagree": 0, "too_close_to_tell": 1}}, "HSE06-D3(BJ) against r²SCAN+rVV10": {"on_each_member's_sign": {"agree": 2, "disagree": 0}, "on_each_pair's_order": {"agree": 0, "disagree": 0, "too_close_to_tell": 1}, "mean_difference": 0.245, "mean_absolute_difference_as_percent_of_the_mean_size": 21.8, "mean_absolute_difference_in_changes_between_members_as_percent_of_their_mean_size": null}, "rev-vdW-DF2 against r²SCAN+rVV10": {"on_each_member's_sign": {"agree": 2, "disagree": 0}, "on_each_pair's_order": {"agree": 0, "disagree": 0, "too_close_to_tell": 1}, "mean_difference": -0.03, "mean_absolute_difference_as_percent_of_the_mean_size": 2.7, "mean_absolute_difference_in_changes_between_members_as_percent_of_their_mean_size": null}, "RPBE against r²SCAN+rVV10": {"on_each_member's_sign": {"agree": 2, "disagree": 0}, "on_each_pair's_order": {"agree": 0, "disagree": 0, "too_close_to_tell": 1}, "mean_difference": 0.28, "mean_absolute_difference_as_percent_of_the_mean_size": 24.9, "mean_absolute_difference_in_changes_between_members_as_percent_of_their_mean_size": null}, "ωB97M-V on a cluster against r²SCAN+rVV10": {"on_each_member's_sign": {"agree": 2, "disagree": 0}, "on_each_pair's_order": {"agree": 0, "disagree": 0, "too_close_to_tell": 1}, "mean_difference": 0.4, "mean_absolute_difference_as_percent_of_the_mean_size": 35.6, "mean_absolute_difference_in_changes_between_members_as_percent_of_their_mean_size": null}}}, {"quantity": "the adsorption energy, in eV", "methods_and_checks": ["Plane-wave PAW DFT on slabs in VASP 6.6.1, with no zero-point terms. A learned potential proposed the structures, r²SCAN+rVV10 converged them, and any other method is a single point on those. Where 17 saddles from the same search were set against experiments, mostly for small molecules on silicon and metals, r²SCAN+rVV10's energy from the gas was off by 0.38 eV on average (70% of their mean size), and too low in 16. Against seven measured activation energies of eliminations from silanes, halodisilanes and germanes in the gas, r²SCAN+rVV10 with zero-point terms was off by 0.18 eV on average (8%), and missed our mark on the changes between like reactions (0.28 eV off, or about 100% of their mean size). On those molecules ωB97M-V (7%) and CCSD(T) (5%) met our marks. The highest step of one atom's removal didn't predict the measured activation energies of eight whole etches of Si and SiO₂, and missed our mark. Three of those, all by halogens or their atoms, had a stage for which no path to a stable product was found, and the other five were off by 0.8 eV on average (about 80%). These checks, and any counts of repeated searches, are from calculations in our DFT code, another code. The quickest 26 of 28 steps that were searched afresh in both codes had the same sort of outcome, though in one a search found only a part of the path. Their r²SCAN+rVV10 barriers and other energies differed by a mean 0.018 eV (under 2%), and by at most 0.05 eV but for two reaction energies (0.13 and 0.28 eV), whose searches probably found different products. The other 2 weren't compared. RPBE has no dispersion term, so can put a state that dispersion binds, as it does a large adsorbed molecule, far too high. The methods' agreement is therefore also counted without it. A value “on a cluster” is a hybrid's on the slab, corrected to the named method on a cluster that is cut from it, and so isn't independent of that hybrid's."], "members": [{"member": "to *Ge (a back bond)", "note": "Its own record lists a doubt. Earlier steps pressed their atoms into a tight place, and the value includes the relief of any strain there.", "r²SCAN+rVV10": -0.41, "HSE06-D3(BJ)": -0.36, "rev-vdW-DF2": -0.37, "RPBE": -0.18, "ωB97M-V on a cluster": -0.34}, {"member": "to *GeH (a chain bond)", "note": "Earlier steps pressed their atoms into a tight place, and the value includes the relief of any strain there.", "r²SCAN+rVV10": -0.38, "HSE06-D3(BJ)": -0.33, "rev-vdW-DF2": -0.34, "RPBE": -0.16, "ωB97M-V on a cluster": -0.28}], "agreement": {"margin": 0.03, "all methods but RPBE and ωB97M-V on a cluster": {"on_each_member's_sign": {"agree": 2, "disagree": 0}, "on_each_pair's_order": {"agree": 0, "disagree": 0, "too_close_to_tell": 1}}, "all methods": {"on_each_member's_sign": {"agree": 2, "disagree": 0}, "on_each_pair's_order": {"agree": 0, "disagree": 0, "too_close_to_tell": 1}}, "HSE06-D3(BJ) against r²SCAN+rVV10": {"on_each_member's_sign": {"agree": 2, "disagree": 0}, "on_each_pair's_order": {"agree": 0, "disagree": 0, "too_close_to_tell": 1}, "mean_difference": 0.05, "mean_absolute_difference_as_percent_of_the_mean_size": 12.7, "mean_absolute_difference_in_changes_between_members_as_percent_of_their_mean_size": null}, "rev-vdW-DF2 against r²SCAN+rVV10": {"on_each_member's_sign": {"agree": 2, "disagree": 0}, "on_each_pair's_order": {"agree": 0, "disagree": 0, "too_close_to_tell": 1}, "mean_difference": 0.04, "mean_absolute_difference_as_percent_of_the_mean_size": 10.1, "mean_absolute_difference_in_changes_between_members_as_percent_of_their_mean_size": null}, "RPBE against r²SCAN+rVV10": {"on_each_member's_sign": {"agree": 2, "disagree": 0}, "on_each_pair's_order": {"agree": 0, "disagree": 0, "too_close_to_tell": 1}, "mean_difference": 0.225, "mean_absolute_difference_as_percent_of_the_mean_size": 57.0, "mean_absolute_difference_in_changes_between_members_as_percent_of_their_mean_size": null}, "ωB97M-V on a cluster against r²SCAN+rVV10": {"on_each_member's_sign": {"agree": 2, "disagree": 0}, "on_each_pair's_order": {"agree": 0, "disagree": 0, "too_close_to_tell": 1}, "mean_difference": 0.085, "mean_absolute_difference_as_percent_of_the_mean_size": 21.5, "mean_absolute_difference_in_changes_between_members_as_percent_of_their_mean_size": null}}}, {"quantity": "the reaction energy, in eV", "methods_and_checks": ["Plane-wave PAW DFT on slabs in VASP 6.6.1, with no zero-point terms. A learned potential proposed the structures, r²SCAN+rVV10 converged them, and any other method is a single point on those. Where 17 saddles from the same search were set against experiments, mostly for small molecules on silicon and metals, r²SCAN+rVV10's energy from the gas was off by 0.38 eV on average (70% of their mean size), and too low in 16. Against seven measured activation energies of eliminations from silanes, halodisilanes and germanes in the gas, r²SCAN+rVV10 with zero-point terms was off by 0.18 eV on average (8%), and missed our mark on the changes between like reactions (0.28 eV off, or about 100% of their mean size). On those molecules ωB97M-V (7%) and CCSD(T) (5%) met our marks. The highest step of one atom's removal didn't predict the measured activation energies of eight whole etches of Si and SiO₂, and missed our mark. Three of those, all by halogens or their atoms, had a stage for which no path to a stable product was found, and the other five were off by 0.8 eV on average (about 80%). These checks, and any counts of repeated searches, are from calculations in our DFT code, another code. The quickest 26 of 28 steps that were searched afresh in both codes had the same sort of outcome, though in one a search found only a part of the path. Their r²SCAN+rVV10 barriers and other energies differed by a mean 0.018 eV (under 2%), and by at most 0.05 eV but for two reaction energies (0.13 and 0.28 eV), whose searches probably found different products. The other 2 weren't compared. RPBE has no dispersion term, so can put a state that dispersion binds, as it does a large adsorbed molecule, far too high. The methods' agreement is therefore also counted without it. A value “on a cluster” is a hybrid's on the slab, corrected to the named method on a cluster that is cut from it, and so isn't independent of that hybrid's."], "members": [{"member": "to *Ge (a back bond)", "note": "Its own record lists a doubt. Earlier steps pressed their atoms into a tight place, and the value includes the relief of any strain there.", "r²SCAN+rVV10": -0.56, "HSE06-D3(BJ)": -0.44, "rev-vdW-DF2": -0.48, "RPBE": -0.59, "ωB97M-V on a cluster": -0.57}, {"member": "to *GeH (a chain bond)", "note": "Earlier steps pressed their atoms into a tight place, and the value includes the relief of any strain there.", "r²SCAN+rVV10": 0.01, "HSE06-D3(BJ)": 0.2, "rev-vdW-DF2": 0.15, "RPBE": 0.61, "ωB97M-V on a cluster": 0.05}], "agreement": {"margin": 0.03, "all methods but RPBE and ωB97M-V on a cluster": {"on_each_member's_sign": {"agree": 1, "disagree": 0, "too_close_to_tell": 1}, "on_each_pair's_order": {"agree": 1, "disagree": 0}}, "all methods": {"on_each_member's_sign": {"agree": 1, "disagree": 0, "too_close_to_tell": 1}, "on_each_pair's_order": {"agree": 1, "disagree": 0}}, "HSE06-D3(BJ) against r²SCAN+rVV10": {"on_each_member's_sign": {"agree": 1, "disagree": 0, "too_close_to_tell": 1}, "on_each_pair's_order": {"agree": 1, "disagree": 0}, "mean_difference": 0.155, "mean_absolute_difference_as_percent_of_the_mean_size": 54.4, "mean_absolute_difference_in_changes_between_members_as_percent_of_their_mean_size": 12.3}, "rev-vdW-DF2 against r²SCAN+rVV10": {"on_each_member's_sign": {"agree": 1, "disagree": 0, "too_close_to_tell": 1}, "on_each_pair's_order": {"agree": 1, "disagree": 0}, "mean_difference": 0.11, "mean_absolute_difference_as_percent_of_the_mean_size": 38.6, "mean_absolute_difference_in_changes_between_members_as_percent_of_their_mean_size": 10.5}, "RPBE against r²SCAN+rVV10": {"on_each_member's_sign": {"agree": 1, "disagree": 0, "too_close_to_tell": 1}, "on_each_pair's_order": {"agree": 1, "disagree": 0}, "mean_difference": 0.285, "mean_absolute_difference_as_percent_of_the_mean_size": 110.5, "mean_absolute_difference_in_changes_between_members_as_percent_of_their_mean_size": 110.5}, "ωB97M-V on a cluster against r²SCAN+rVV10": {"on_each_member's_sign": {"agree": 1, "disagree": 0, "too_close_to_tell": 1}, "on_each_pair's_order": {"agree": 1, "disagree": 0}, "mean_difference": 0.015, "mean_absolute_difference_as_percent_of_the_mean_size": 8.8, "mean_absolute_difference_in_changes_between_members_as_percent_of_their_mean_size": 8.8}}}]}